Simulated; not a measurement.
{"formula": "MgMnF6", "space_group": "R-3", "property": "electric field gradients and quadrupole couplings", "method": {"name": "r²SCAN+U (U = 1.7 eV on Mn)", "program": "dft", "known_error": "In our tests on 74 crystals, none a known magnet or with a U, 83 quadrupole couplings lay typically 10% from the measured ones, but small ones can be far off, and in four salts with nearly degenerate d orbitals Fe's Mössbauer splittings were mostly 1.6 to 3 times too large."}, "notes": ["The gradients are for atoms at rest. Vzz is the tensor's principal value of largest size. A coupling is the size of eQVzz/h, for the isotope's tabulated quadrupole moment Q (Stone, IAEA, INDC(NDS)-0833, 2021).", "The gradients are those of the magnetic state, whose order, uneven filling of the orbitals or slight distortion can give a site a gradient or an asymmetry that the structure's symmetry forbids. Where it makes a site's atoms differ, the largest is given. An NQR line leaves out the hyperfine field of that order, which would split it.", "The remaining notes are on the crystal's structure and ground state.", "In our tests on five chlorides and bromides, the gap in r²SCAN with a U was up to 1.5 eV too narrow. We have tested no fluoride, whose gap may be several eV too narrow.", "r²SCAN+U can choose the wrong magnetic order, or give one to a crystal that really has none."], "caution": "The crystal's structure or ground state is in some doubt; see the notes after the results.", "values": {"sites": {"Mg": {"Vzz_1e21_V_per_m2": -0.137, "asymmetry": 0.0, "isotope": "25Mg", "quadrupole_coupling_size_MHz": 0.658, "highest_NQR_line_MHz": 0.197}, "Mn": {"Vzz_1e21_V_per_m2": -0.173, "asymmetry": 0.0, "Vzz_axis": "along c", "isotope": "55Mn", "quadrupole_coupling_size_MHz": 1.38, "highest_NQR_line_MHz": 0.414}, "F": {"Vzz_1e21_V_per_m2": 15.0, "asymmetry": 0.13}}}, "structure": {"cell": {"a": 4.965, "c": 13.161}, "sites": [["Mg", "3a", 0, 0, 0], ["Mn", "3b", 0, 0, 0.5], ["F", "18f", 0.0182, 0.3919, 0.2462]], "relaxed_in": "r²SCAN+U (U = 1.7 eV on Mn)", "starting_structure": "a calculated one from the Materials Project"}, "ground_state": {"method": "r²SCAN+U", "program": "dft", "energy_above_hull_meV_per_atom": 0, "magnetic_order": "ferromagnetic", "kind_of_order_is_decided_in_this_method": false}, "notes_on_the_results": {"notes": ["By Löwdin's projections, Mn's d orbitals hold 4.72 electrons, and dxy + dx²−y² − (dxz + dyz)/2 − dz² is 0.00, with z along the axis of Vzz. These counts move charge from anions to cations, so they compare only between sites with like neighbours, and to about 0.03 electron. A positive imbalance makes Vzz more positive, but uneven p orbitals, which aren't counted, often outweigh it.", "The remaining notes are on the crystal's structure and ground state.", "The magnetic order is undecided, since the lowest states are too close to rank with confidence.", "The gap depends on the order: in r²SCAN+U and on the same k-points, another state, with opposed spins and no net moment, has a gap that is 0.13 eV wider."]}, "run_times": {"this_property": ["r²SCAN+U single point with electric field gradients (8 atoms, 8×8×8 k-mesh, spin-polarised): 30 s on 4 vCPUs (AMD EPYC).", "r²SCAN+U single point (8 atoms, 8×8×8 k-mesh, spin-polarised): 24 s on 4 vCPUs (AMD EPYC).", "Together these used 3.6 vCPU-minutes."]}}